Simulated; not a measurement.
{"formula": "NiMnTeS", "space_group": "R3m", "property": "one free layer's structure and bands, and the energy to peel it off the crystal", "method": {"name": "r²SCAN+rVV10", "program": "dft", "known_error": "Layers with moments or a Hubbard U are all but untested against measurement, and in our tests of r²SCAN+rVV10 on others its exfoliation energies lay within the wide scatter of measurements for three crystals and 35% under the one measurement for a fourth, and of gapless layers only graphene has been compared, whose work function it put 0.3 eV too low."}, "notes": ["The layer is polar, so its work functions are for its lower face and then its upper one, by the heights in its structure.", "The layer's values leave out spin–orbit coupling.", "The free layer keeps the order of spins that it has within the crystal, though the crystal as a whole is antiferromagnetic, and no other was tried.", "r²SCAN can give a metal moments that the real one lacks, so the layer's may be false, and so may the bands that it has with them.", "The shortest contact between the crystal's layers is Te–S.", "The layer was relaxed with about 14 Å of vacuum between its images, keeping its symmetry, and wasn't tested for distortions or unstable vibrations. Its cell is converged to about 0.3% by its stress, with any steps made between relaxations in fixed cells.", "The space group and the ground state are the bulk crystal's, as are the sizes of the errors in the later notes, though their warnings about the method hold for the layer too.", "The remaining notes are on the crystal's structure and ground state.", "Without a U, r²SCAN+rVV10 can turn an insulating sulfide or selenide with moments into a metal, as r²SCAN did GaV₄S₈ in our tests, though most such metals had no gap in HSE06 either.", "r²SCAN+rVV10 can give a metal moments that are too large, or that the real one lacks, and can choose the wrong order."], "structure": {"free_layer": {"layer_group_in_its_standard_setting": "p3m1", "cell": {"a": 3.881, "b": 3.881, "gamma": 120.0}, "columns": ["element", "x", "y", "height_Å", "moment_within_its_sphere_μB"], "atoms": [["Ni", 0.0, 0.0, 0.58, 0.52], ["Mn", 0.6667, 0.3333, -0.745, -3.94], ["Te", 0.3333, 0.6667, 1.633, 0.09], ["S", 0.0, 0.0, -1.633, 0.04]], "relaxed_in": "r²SCAN+rVV10"}, "bulk_crystal": {"cell": {"a": 3.881, "c": 18.917}, "sites": [["Ni", "3a", 0, 0, 0], ["Mn", "3a", 0, 0, 0.4025], ["Te", "3a", 0, 0, 0.6115], ["S", "3a", 0, 0, 0.117]], "relaxed_in": "r²SCAN+rVV10", "starting_structure": "a calculated one from the Alexandria database"}}, "values": {"exfoliation_energy_meV_per_Å2": 24.2, "exfoliation_energy_meV_per_atom": 79, "layer_band_gap_eV": 0.0, "layer_states_at_fermi_level_per_eV_per_atom": 0.39, "layer_work_function_eV": [5.51, 4.88], "layer_step_in_vacuum_level_eV": 0.63, "layer_magnetic_order": "ferrimagnetic", "layer_net_moment_μB_per_formula_unit": 3.5, "layer_thickness_between_outermost_nuclei_Å": 3.27, "layer_strain_when_freed_percent": 0.0, "layer_spacing_in_the_crystal_Å": 6.31, "shortest_contact_between_layers_Å": 3.78}, "ground_state": {"method": "r²SCAN+rVV10", "program": "dft", "energy_above_hull_meV_per_atom": 126, "magnetic_order": "antiferromagnetic"}, "run_times": {"this_property": ["r²SCAN+rVV10 single point, 5 runs (8 atoms, 1,176 k-points, spin-polarised): 39 to 83 s each on 16 vCPUs (AMD EPYC), summing to 4.5 min.", "r²SCAN+rVV10 single point, 2 runs (4 atoms, 196 k-points, spin-polarised, cell with vacuum): 17 to 19 s each on 4 vCPUs (AMD EPYC).", "r²SCAN+rVV10 relaxation in a fixed cell, 2 runs (4 atoms, 196 k-points, spin-polarised, cell with vacuum, 4 steps): 8 to 14 s each on 16 vCPUs (AMD EPYC).", "r²SCAN+rVV10 single point with band energies (4 atoms, 196 k-points, bands at 115 k-points, spin-polarised, cell with vacuum): 13 s on 16 vCPUs (AMD EPYC).", "Together these used 83 vCPU-minutes."]}}